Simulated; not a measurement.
{"formula": "Y4Bi2SbSe", "space_group": "P2/m", "property": "electric field gradients and quadrupole couplings", "method": {"name": "r²SCAN+rVV10", "program": "dft", "known_error": "In our tests on 74 crystals, 83 quadrupole couplings of various elements lay typically 10% from the measured ones, and within 25% four times in five, though small ones can be far off."}, "notes": ["The gradients are for atoms at rest. Vzz is the tensor's principal value of largest size. A coupling is the size of eQVzz/h, for the isotope's tabulated quadrupole moment Q (Stone, IAEA, INDC(NDS)-0833, 2021, and for Bi arXiv:2503.19488). A site's number counts its element's sites in the structure's order. The gradients are calculated with harder PAW data than usual, which can change the gradients at elements other than Bi by about a tenth.", "Spin–orbit coupling is left out, which can move the gradients at and beside Bi and Sb. In our tests it moved some heavy elements' by next to nothing, and Bi's in Bi₂Se₃ by over half."], "caution": "Some of these results are doubtful; see the notes after them.", "structure": {"cell": {"a": 7.51, "b": 4.34, "c": 7.521, "beta": 109.52}, "sites": [["Y", "2m", 0.2507, 0, 0.7417], ["Y", "2n", 0.2556, 0.5, 0.2596], ["Bi", "1a", 0, 0, 0], ["Bi", "1e", 0.5, 0.5, 0], ["Sb", "1f", 0, 0.5, 0.5], ["Se", "1g", 0.5, 0, 0.5]], "relaxed_in": "r²SCAN+rVV10", "starting_structure": "a calculated one from the Alexandria database"}, "values": {"sites": {"Y1": {"Vzz_1e21_V_per_m2": 3.39, "asymmetry": 0.03}, "Y2": {"Vzz_1e21_V_per_m2": -3.33, "asymmetry": 0.1}, "Bi1": {"Vzz_1e21_V_per_m2": 2.53, "asymmetry": 0.42, "Vzz_axis": "at 45° to its shortest bond (to Y)", "isotope": "209Bi", "quadrupole_coupling_size_MHz": 25.8, "highest_NQR_line_MHz": 4.24}, "Bi2": {"Vzz_1e21_V_per_m2": 5.04, "asymmetry": 0.39, "Vzz_axis": "along c", "isotope": "209Bi", "quadrupole_coupling_size_MHz": 51.5, "highest_NQR_line_MHz": 8.47}, "Sb": {"Vzz_1e21_V_per_m2": 2.42, "asymmetry": 0.76, "isotope": "121Sb", "quadrupole_coupling_size_MHz": 31.8, "highest_NQR_line_MHz": 8.74}, "Se": {"Vzz_1e21_V_per_m2": 2.36, "asymmetry": 0.34}}}, "ground_state": {"method": "r²SCAN+rVV10", "program": "dft", "energy_above_hull_meV_per_atom": 13, "magnetic_order": "none"}, "notes_on_the_results": {"notes": ["At Bi1, a coarser mesh of k-points changes the gradient by 6%.", "By Löwdin's projections, Bi1's p orbital along the axis of Vzz holds 1.32 electrons, and the two across it 1.32 each on average; Bi2's p orbital along the axis of Vzz holds 1.33 electrons, and the two across it 1.32 each on average. These counts move charge from anions to cations, so they compare only between sites with like neighbours, and to about 0.03 electron. In our tests an imbalance of under 0.2 electron followed the gradient poorly.", "At Y1, Y2, Sb and Se, a coarser mesh of k-points may change the gradient by up to a quarter, or by 0.04 × 10²¹ V/m² where it is small."]}, "run_times": {"this_property": ["r²SCAN+rVV10 single point with electric field gradients, 2 runs (8 atoms, 800 eV cutoff): 68 s (864 k-points) and 1.9 min (1,760 k-points) on 16 vCPUs (AMD EPYC).", "r²SCAN+rVV10 single point (8 atoms, 384 k-points): 19 s on 16 vCPUs (AMD EPYC).", "Together these used 54 vCPU-minutes."]}}